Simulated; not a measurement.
{"formula": "SrGd2Al2O7", "space_group": "I4/mmm", "property": "refractive index and optical absorption", "method": {"name": "r²SCAN by independent particles, moved to HSE06's gap, without excitons, local fields, phonons or spin–orbit coupling", "program": "dft", "known_error": "We have no test on magnets, and in our tests on 54 other crystals with direct gaps over 1.2 eV, it missed the refractive index measured below the gap by 3% on average."}, "notes": ["In a magnet one shift for all transitions is crude, and those within an ion's own shell, which colour many such crystals, are missing. r²SCAN misplaces the f levels of Gd, so the transitions from or to them are unreliable.", "The remaining notes are on the crystal's structure and ground state.", "The gap in r²SCAN is typically 20 to 30% too narrow, by our tests.", "r²SCAN can choose the wrong magnetic order, or give one to a crystal that really has none."], "structure": {"cell": {"a": 3.707, "c": 19.732}, "sites": [["Sr", "2a", 0, 0, 0], ["Gd", "4e", 0, 0, 0.1815], ["Al", "4e", 0, 0, 0.4053], ["O", "2b", 0, 0, 0.5], ["O", "4e", 0, 0, 0.2964], ["O", "8g", 0, 0.5, 0.104]], "relaxed_in": "r²SCAN", "starting_structure": "a calculated one from the Materials Project"}, "values": {"refractive_index_at_long_wavelengths": 1.94, "electronic_permittivity": 3.75, "refractive_index_at_589_nm": 1.96, "refractive_index_at_589_nm_by_polarisation": {"across c": 1.96, "along c": 1.98}, "birefringence_at_long_wavelengths": 0.026, "birefringence_at_589_nm": 0.026, "abbe_number": 52, "onset_of_direct_absorption_at_1_per_μm_eV": 5.74, "onset_above_band_gap_eV": 0.5, "onset_of_direct_absorption_at_10_per_μm_eV": 6.05, "direct_absorption_at_589_nm_per_μm": 0, "efficiency_of_an_ideal_solar_cell_0.5_μm_thick_by_direct_absorption_percent": 0.0}, "ground_state": {"method": "r²SCAN", "program": "dft", "energy_above_hull_meV_per_atom": 0, "magnetic_order": "antiferromagnetic"}, "notes_on_the_results": {"notes": ["Every transition is moved up by 1.24 eV, which makes the least direct gap 5.24 eV, as in HSE06. That is also its band gap.", "The transition across r²SCAN's least direct gap is weak: its Kane energy 2|p|²/m is 0.07 eV, as a mean over polarisations (0.00 across c and 0.21 along c). That is summed over the 3 transitions within about 0.03 eV of the lowest. The first transition at that point whose mean Kane energy is 1 eV or more lies 1.70 eV higher.", "Direct absorption that is under 1 per μm, but can still matter in a thick piece, begins at the least direct gap of 5.24 eV.", "Some polarisation reaches 1 per μm at 5.68 eV, and at 5.77 eV all of them do, a spread of 0.09 eV. By axis, it is first reached at 5.76 eV across c and 5.68 eV along c.", "Up to 12 eV, the mean ε₂, smoothed, has peaks of 1.2 at 6.3 eV and 6.0 at 10.7 eV.", "The onsets share the error of HSE06's gap. In our tests on crystals other than halides to which it gave 4 to 6 eV, HSE06 missed 14 measured band gaps by 0.4 eV on average, nearly always too narrow, and 28 edges of absorption by as much, either way."]}, "run_times": {"this_property": ["HSE06 single point with band energies (24 atoms, 20 k-points, bands at 5 k-points, spin-polarised): 34 s on 16 vCPUs (AMD EPYC).", "r²SCAN single point with independent-particle optics, 2 runs (24 atoms, 144 k-points, spin-polarised): 39 s (1 k-point for the optics, 97 empty bands) and 9.3 min (121 empty bands) on 16 vCPUs (AMD EPYC).", "Together these used 2.8 vCPU-hours."]}}